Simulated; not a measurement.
{"formula": "NbRu6Al5", "space_group": "Immm", "property": "optical response and colour of a metal", "method": {"name": "r²SCAN", "program": "dft", "known_error": "In our tests on 21 metals, its reflectance near 633 nm missed the measured one by 4 percentage points in the median, but by 19 to 28 in copper, TiN and AuAl₂, and in an earlier test by 38 in VN."}, "notes": ["The spectrum is that of independent particles, without local fields or spin–orbit coupling. The free electrons' damping isn't calculated, but taken as 0.1 eV. The transitions between bands are smeared by 0.1 eV, and their lifetimes, which would smooth peaks and dips, are left out.", "A reflectance is a flat surface's at normal incidence, and the colour is that of its mirror reflection in daylight. They and ε are means over polarisations. The film is free-standing and has that mean ε, and the sunlight is AM1.5G. The sphere is far smaller than the wavelength, and a value for a range is a mean over photon energy. The dip is the lowest clear local minimum from 390 to 750 nm, and its place is only rough.", "The lowest plasmon is taken as the first energy at which ε₁ rises through zero with an ε₂ under 2, or under 5 if that zero is sharp. The strongest peak of energy loss can lie far higher. Over 8 eV ε₁ often grazes zero, so the plasmon can be many eV wide, and another zero could have counted. Its energy hasn't been tested against measurement."], "values": {"unscreened_plasma_energy_of_free_electrons_eV": 4.16, "least_unscreened_plasma_energy_over_polarisations_eV": 3.46, "polarisation_of_plasmon_and_onset": "along a", "lowest_plasmon_eV": 22.81, "interband_onset_eV": null, "reflectance_percent": {"450 nm": 46, "550 nm": 38, "633 nm": 36, "650 nm": 36}, "permittivity_at_633_nm": {"ε1": 4.9, "ε2": 9.6}, "dip_in_reflectance": {"wavelength_nm": 630, "reflectance_percent": 36}, "interband_ε2": {"0.5 eV": 70, "0.75 eV": 43, "1 eV": 30, "1.25 eV": 18, "1.5 eV": 12, "2 eV": 9.5, "3 eV": 19, "5 eV": 8.6}, "colour_CIELAB": {"L*": 68, "a*": 1, "b*": -9, "C*": 9}, "sunlight_absorbed_by_an_opaque_piece_percent": 46, "daylight_through_a_10_nm_film_percent": 37, "width_of_hyperbolic_range_eV": 0.0, "absorption_of_a_small_sphere_in_water_um2_per_um3": {"400 to 700 nm": 11, "700 to 1350 nm": 8.8}, "mean_interband_ε2_from_800_to_2500_nm": 31}, "structure": {"cell": {"a": 4.27, "b": 6.033, "c": 12.765}, "sites": [["Nb", "2a", 0, 0, 0], ["Ru", "4h", 0, 0.2425, 0.5], ["Ru", "8l", 0, 0.2537, 0.1686], ["Al", "2d", 0.5, 0, 0.5], ["Al", "4i", 0, 0, 0.3318], ["Al", "4j", 0.5, 0, 0.1648]], "relaxed_in": "r²SCAN", "starting_structure": "a calculated one from the Alexandria database"}, "ground_state": {"method": "r²SCAN", "program": "dft", "energy_above_hull_meV_per_atom": 0, "magnetic_order": "none"}, "notes_on_the_results": {"notes": ["The free electrons' plasma energy is 4.16 eV (4.6 along a, 4.4 along b and 3.5 along c). The plasmon is given for light polarised along a, where the crystal conducts best. That polarisation's ε₁ first rises through zero at 1.73 eV, but with an ε₂ of 8.9 that is too damped to count as a plasmon. The lowest zero that is sharp, or has little loss, is the plasmon at 22.81 eV.", "Up to 8 eV, the mean ε₂ of the transitions between bands has a local peak of 19 at 3.5 eV. For light polarised along a, the ε₂ of the transitions between bands is already over 1 at 0.3 eV, the lowest energy that is looked at, so no onset is given. A clear window, in which it stays under 1 just above the plasmon, is looked for only where the plasmon lies under 5 eV.", "At 633 nm, depending on the polarisation, it reflects 35% along a, 35% along b and 37% along c, a contrast of 2 points.", "Between 0.5 and 5 eV, a small sphere of it in water absorbs with its most prominent peak at 1.68 eV, where its cross-section for each volume is 16 μm² per μm³ and ε is −1.5 + 9.2i for the polarisation that absorbs most. By 5 eV that cross-section has risen further, to 62. The sphere's plasmon needs ε₁ near −3.5 and a small ε₂.", "From 7.49 eV to 8 eV, the highest that is looked at, ε₁ is negative for one polarisation and positive for another, and that is the widest of several such stretches. But to count as hyperbolic it has to be larger in size than ε₂ in both, and no such range is 0.05 eV wide. Within that stretch it comes nearest at 7.73 eV, where ε is 0.26 + 5.7i along a, −0.08 + 6.2i along b and −0.26 + 5.8i along c."]}, "run_times": {"this_property": ["r²SCAN single point with independent-particle optics (12 atoms, 360 k-points, 180-point k-mesh for the optics, 151 bands, k·p interpolation between the k-points): 1.9 min on 4 vCPUs (AMD EPYC)."]}}